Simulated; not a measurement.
{"step": "Co(CH3CH(CH2)CH3)Cl* + H* → CoCl* + CH3CH(CH3)CH3*", "abbreviations": {"CH3CH(CH2)CH3": "isobutyl, C4H9"}, "face": "CoAl(110)", "about": "Part of a network of reactions for the thermal atomic layer deposition of CoAl on itself. The slab was cut from the crystal at rev-vdW-DF2's lattice (a = 2.839 Å), and is 6.2 Å thick, with its lowest 50% of atoms held and Al and Co outermost. It's the face that NiAl and RhAl have lowest in rev-vdW-DF2, and its surface energy is 5% above that of CoAl's own lowest, (210), at the middle of the film's range of chemical potentials. In rev-vdW-DF2's tests of this slab with Cl, CO and an adatom, a finer k-mesh than the energies' moved an energy of adsorption by up to 0.02 eV (0.8%), a wider cell (where the site was the same) by 0.006 eV (0.3%), and more held layers by 0.04 eV (1.9%), where the percentages are of those energies' mean size. The clean slab has no moment in rev-vdW-DF2, but r²SCAN+rVV10 has a magnetic state that is 41 meV an atom lower, which isn't used.", "method": "Plane-wave PAW DFT in our DFT code. rev-vdW-DF2 made the structures and vibrations, from starts that learned potentials proposed, and r²SCAN+rVV10, optB88-vdW and RPBE are single points on those structures. optB88-vdW is close kin to rev-vdW-DF2, so their agreement shows little, and RPBE has no dispersion, so it binds large fragments too weakly. A star marks what is adsorbed. Each fragment is alone in its cell on a clean face, where a film that grows is crowded and rough. Energies are electronic, with no zero-point energy unless they say so. The slab is Al32Co32, with its lowest 32 atoms held, in a cell of 0.91 nm² by 25 Å, with a dipole correction. Its k-mesh is 2×2 shifted for structures and 3×3 shifted for energies, which are extrapolated from a Gaussian smearing of 0.2 eV. Each energy had a search for lower electronic states. rev-vdW-DF2's also tested for a magnet, and the other methods have spin only where it found one. Wavenumbers are with the slab held still, so by the reduced mass the stretch of a bond to one of its atoms is too low, by up to about half where that atom is much the lighter. Reactants and products are each at their lowest found, and apart, from runs that aren't among those timed here. Atoms count as bonded within 1.22 times the sum of their covalent radii plus 0.1 Å, and hollows of different stacking aren't told apart.", "search": "The learned potential PET-MAD began 36 scans and 80 guesses with the bonds half made, and refined the lowest, which it also tried at 24 other places. Another learned potential climbed from 32 copies of the lowest tops. DFT tried 3 of the lowest paths, and a lower one may exist. Moves between sites and conformers are taken to be faster than the step. One calculator jumped between all these structures, which is the likely cause of any warning on its trajectory's energy.", "known_errors": ["Against 15 barriers of small molecules on Ru, Rh, Ir and NiAl, derived from measurements (three are those of functionals that match molecular beams, one of them RPBE), the mean absolute error was 0.41 eV (46% of the mean size) in rev-vdW-DF2, 0.50 (55%) in r²SCAN+rVV10, 0.35 (39%) in optB88-vdW and 0.16 (18%) in RPBE. On average rev-vdW-DF2 put the 7 from the gas 0.56 eV (77%) too low, the 5 splittings on the surface 0.29 eV (31%) too low and the 3 recombinations 0.28 eV (22%) too high. In rev-vdW-DF2, 29 differences between them of over 0.2 eV (0.87 on average) were 58% off, and 86% had the right sign. So rev-vdW-DF2 missed our pass mark (0.2 eV and 25%, with differences under 50% off and 85% right in sign). RPBE met it. Trends between faces are barely tested. No measured case had a halogen, a precursor or a large ligand, or was on Mo or a silicide.", "In all 26 whole reactions that were checked against tabulated enthalpies (of metal halides, carbonyls and RuO₄), all four methods put the way from the gaseous precursor to the film too far uphill, by a mean 1.6 to 1.9 eV a molecule (47% to 57% of the mean size). Their spread doesn't show this error, and how it's shared among the steps is unknown.", "A random 162 steps were searched again on PET-MAD alone, about three times as hard and from another seed. In rev-vdW-DF2 its top was over 0.1 eV lower (about 14% of a typical barrier) in 24, and that much higher in 11. Only 10 of the lower ones were converged saddles that lead to the products, and those were at most 0.5 eV lower.", "As a test of the program alone, VASP made r²SCAN+rVV10 single points on the same structures for 1099 steps of smaller fragments without spin. Its barriers differed from our DFT code's by a mean 0.004 eV (0.6% of their mean size), and by at most 0.03."], "outcome": "The top is a saddle that was converged on DFT's forces, with a negative curvature along its mode. DFT relaxations from its two sides gave the structures before and after it. Those could stop at 0.05 eV/Å, so either may be a shelf and no true minimum.", "top_above_the_reactants_eV": {"optB88-vdW": 0.87, "RPBE": 0.45}, "reaction_energy_eV": {"rev-vdW-DF2": -0.17, "optB88-vdW": -0.34, "RPBE": -0.89, "signs": "differ"}, "rates": {"about": "By transition-state theory, at kT/h over the highest in free energy of the top and the two sides, with no tunnelling, diffusion or count of equivalent paths. Where two fragments meet, a constant is per site, and is to be multiplied by both coverages. The adsorbate's atoms vibrate harmonically on a rigid slab, with imaginary modes and those under 50 cm⁻¹ raised to that, which understates the entropy of what is loosely bound.", "°C": [200, 300, 400], "forward": {"rev-vdW-DF2_zero_point_change_to_the_top_eV": 0.02, "rev-vdW-DF2_prefactor_over_the_top_at_300_°C_per_s": "9.8e+13", "log10_rate_constant_per_s": {"rev-vdW-DF2": [3.5, 5.4, 6.7], "r²SCAN+rVV10": [1.0, 3.4, 5.0], "optB88-vdW": [4.5, 6.2, 7.4], "RPBE": [9.0, 9.9, 10.6], "range": [8.0, 6.5, 5.6], "range_without_RPBE": [3.5, 2.8, 2.4]}}, "backward": {"rev-vdW-DF2_zero_point_change_to_the_top_eV": -0.14, "rev-vdW-DF2_prefactor_over_the_top_at_300_°C_per_s": "7.1e+11", "log10_rate_constant_per_s": {"rev-vdW-DF2": [1.3, 3.1, 4.5], "r²SCAN+rVV10": [2.2, 3.9, 5.1], "optB88-vdW": [0.4, 2.4, 3.9], "RPBE": [-0.9, 1.4, 3.0], "range": [3.1, 2.5, 2.1], "range_without_RPBE": [1.8, 1.5, 1.2]}}}, "in_rev-vdW-DF2": {"apart": {"Co(CH3CH(CH2)CH3)Cl*": "Co to 2 Al and 2 Co; C to 1 Co; Cl to 1 Co", "H*": "H to 2 Co", "CoCl*": "Co to 2 Al and 2 Co", "CH3CH(CH3)CH3*": "no bond to the slab"}, "along_the_path": {"before": {"eV_against_the_top_on_the_structures_mesh": -0.49, "parting_Co1–C2_Å": 1.95, "forming_C2–H16_Å": 3.12, "bonded": "Co to 2 Al and 2 Co; Cl to 1 Al; H to 1 Co"}, "top": {"eV_against_the_top_on_the_structures_mesh": 0.0, "parting_Co1–C2_Å": 2.0, "forming_C2–H16_Å": 1.69, "bonded": "Co to 2 Al and 2 Co; Cl to 1 Al; H to 1 Co"}, "after": {"eV_against_the_top_on_the_structures_mesh": -0.82, "parting_Co1–C2_Å": 2.69, "forming_C2–H16_Å": 1.12, "bonded": "Co to 2 Al and 2 Co; Cl to 1 Al"}}, "at_the_top": {"bonds_to_the_slab_Å": {"Co1–Co(s)": [2.26, 2.34], "Co1–Al(s)": [2.53, 2.64], "Cl15–Al(s)": [2.45], "H16–Co(s)": [1.77]}, "own_bonds_Å": {"Co1–C2": 2.0, "C2–C5": 1.52, "C5–C7": 1.53, "C5–C11": 1.54, "Co1–Cl15": 2.3, "Co1–H16": 1.59}, "bader_charge_e": -0.76, "bader_charges_e": {"Co1": 0.09, "C2": -0.18, "C5": 0.08, "C7": 0.01, "C11": 0.02, "Cl15": -0.68}, "work_function_eV": {"clean": 5.0, "with_it": 4.6}, "d_band_centre_of_the_bonded_atoms_when_clean_eV": -0.72, "moment_of_the_cell_μB": 2.88, "largest_move_of_a_slab_atom_Å": 0.21, "wavenumbers_cm-1": "664i 42 54 60 61 92 114 135 159 183 189 233 251 260 305 374 396 465 569 721 814 902 923 939 953 1053 1120 1144 1174 1287 1312 1345 1355 1371 1428 1436 1447 1452 1488 2761 2909 2934 2938 2956 2968 2998 3003 3008", "structure_Å": "Co1 0.00 0.00 1.64; C2 -0.18 1.35 3.12; H3 -0.80 0.49 3.48; H4 -0.85 2.20 2.92; C5 0.94 1.71 4.07; H6 1.67 0.88 4.10; C7 1.66 2.99 3.64; H8 0.95 3.83 3.58; H9 2.13 2.88 2.64; H10 2.45 3.26 4.35; C11 0.36 1.87 5.49; H12 1.16 2.13 6.20; H13 -0.39 2.68 5.51; H14 -0.12 0.94 5.83; Cl15 1.48 -1.47 2.61; H16 0.47 1.52 1.57; Al(s) -1.73 1.15 0.01; Al(s) 1.66 -1.24 0.18; Co(s) 0.79 1.17 -0.13; Co(s) -0.87 -1.20 -0.17"}}, "doubts": ["Some of these results are doubtful; see the notes after them."], "notes_on_the_results": {"doubts": ["Co(CH3CH(CH2)CH3)Cl* has a moment, but r²SCAN+rVV10 would make the whole slab a magnet. So that method ran without spin, and its energy includes rev-vdW-DF2's change with spin, of -0.01 eV.", "Co(CH3CH(CH2)CH3)Cl* had the program's warning on its electronic state: unconfirmed state.", "CoCl* has a moment, but r²SCAN+rVV10 would make the whole slab a magnet. So that method ran without spin, and its energy includes rev-vdW-DF2's change with spin, of -0.49 eV.", "CoCl* had the program's warning on its electronic state: lower energy magnetic state.", "The top has a moment, but r²SCAN+rVV10 would make the whole slab a magnet. So that method ran without spin, and its energy includes rev-vdW-DF2's change with spin, of -0.24 eV."]}, "run_times": ["a search for a fragment's poses with the learned potential PET-MAD (79 atoms): 583 s on 16 vCPUs (AMD EPYC).", "a search for a step's saddles with the learned potential PET-MAD (80 atoms): 5,179 s on 16 vCPUs (Intel Xeon).", "rev-vdW-DF2 search for a saddle and its ends in our DFT code, with the learned potential PET-MAD choosing the steps, 3 runs (80 atoms): 950 to 10,291 s each on 16 vCPUs (AMD EPYC).", "rev-vdW-DF2 relaxation of a slab in our DFT code (64 atoms): 17 s on 16 vCPUs (AMD EPYC).", "rev-vdW-DF2 single point on a slab in our DFT code, with a search for lower electronic states, 4 runs (64 to 80 atoms): 11 to 418 s each on 16 vCPUs (AMD EPYC, Intel Xeon).", "r²SCAN+rVV10 single point on a slab in our DFT code, with a search for lower electronic states, 2 runs (64 to 80 atoms): 66 to 263 s each on 16 vCPUs (AMD EPYC, Intel Xeon).", "optB88-vdW single point on a slab in our DFT code, with a search for lower electronic states, 2 runs (64 to 80 atoms): 23 to 1,157 s each on 16 vCPUs (AMD EPYC, Intel Xeon).", "RPBE single point on a slab in our DFT code, with a search for lower electronic states, 2 runs (64 to 80 atoms): 18 to 994 s each on 16 vCPUs (AMD EPYC, Intel Xeon).", "searches for saddles and their ends with a learned potential, and not DFT (80 atoms): 7 s on one shared H100.", "rev-vdW-DF2 relaxation of a held top in our DFT code, with the learned potential PET-MAD choosing the steps (80 atoms): 117 s on 16 vCPUs (AMD EPYC).", "rev-vdW-DF2 force constants of an adsorbate by finite differences in our DFT code, 3 runs (80 atoms): 884 to 1,227 s each on 16 vCPUs (Intel Xeon)."]}